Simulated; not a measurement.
{"formula": "LaSbS3", "space_group": "Pnma", "property": "effective masses", "method": {"name": "r²SCAN without spin–orbit coupling or phonons, as the bare bands' conductivity masses, averaged over each edge's carriers at 300 K", "program": "The DFT code and BoltzTraP2 26.3.1", "known_error": "In our tests against HSE06 with spin–orbit coupling, r²SCAN's mean masses were 8% off for the electrons of 12 semiconductors and 13% off for the holes of nine, which were mostly too light."}, "notes": ["A carrier's mass is the harmonic mean over directions.", "The distance to the next band is the least at one k-point, among the states within 0.1 eV of the edge.", "Spin–orbit coupling on its heavy atoms can change the masses markedly.", "Coordinates of k are in the reciprocal axes of the conventional cell.", "The remaining notes are on the crystal's structure and ground state.", "The gap in r²SCAN is typically 20 to 30% too narrow, by our tests."], "values": {"electron_mass_mₑ": 0.64, "electron_masses_by_direction_mₑ": {"along b": 0.35, "along c": 0.9, "along a": 1.5}, "electron_density_of_states_mass_mₑ": 1.2, "effective_density_of_conduction_states_at_300_K_per_cm3": 3.3e+19, "conduction_bottom_at": "near k = (0.21, 0, 0)", "distance_to_the_next_conduction_band_eV": 0.0, "hole_mass_mₑ": 1.0, "hole_masses_by_direction_mₑ": {"along a": 0.63, "along b": 1.0, "along c": 2.6}, "hole_density_of_states_mass_mₑ": 1.8, "effective_density_of_valence_states_at_300_K_per_cm3": 6.3e+19, "valence_top_at": "near k = (0.42, 0, 0)", "distance_to_the_next_valence_band_eV": 0.0}, "structure": {"cell": {"a": 7.821, "b": 4.18, "c": 14.53}, "sites": [["La", "4c", 0.0806, 0.25, 0.1468], ["Sb", "4c", 0.3846, 0.25, 0.9238], ["S", "4c", 0.1812, 0.25, 0.7982], ["S", "4c", 0.3257, 0.25, 0.512], ["S", "4c", 0.4689, 0.25, 0.1563]], "relaxed_in": "r²SCAN", "starting_structure": "a calculated one from the Alexandria database"}, "ground_state": {"method": "r²SCAN", "program": "dft", "energy_above_hull_meV_per_atom": 41, "magnetic_order": "none"}, "run_times": {"this_property": ["r²SCAN single point with band energies, 6 runs (20 atoms, 24 k-points): from 10 s (bands at 32 k-points) to 55 s (bands at 320 k-points) on 16 vCPUs (AMD EPYC), summing to 3.3 min.", "r²SCAN single point with band energies (20 atoms, 24 k-points, bands at 1 k-point): 13 s on 4 vCPUs (AMD EPYC).", "BoltzTraP2, band interpolation and Boltzmann transport (20 atoms, 8 bands, 655 irreducible k-points): 12 s on 4 vCPUs (Intel Xeon).", "Together these used 54 vCPU-minutes."]}}